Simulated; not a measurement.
{"material": "amorphous Si₈₈Ti₇Al₅ oxide", "family": "silicate glasses and oxynitrides", "design": {"base": "Si", "second": "Al", "second_percent": 5, "third": "Ti", "third_percent": 7, "fourth": null, "fourth_percent": 0, "nitrogen": 0}, "nominal_atomic_percent": {"Al": 1.68, "O": 66.39, "Si": 29.58, "Ti": 2.35}, "method": "One cell of this glass, which learned potentials quenched from the melt and DFT then relaxed. One cell's values scatter about the glass's. Springs kept the hot anions from pairing. So fast a quench leaves more disorder than a real glass has, and the composition may really crystallise or unmix. VASP then calculated the cells in r²SCAN+rVV10 at one k-point, without spin. A learned potential proposes how the ions follow a strain or a field, and directions in which it slides are pinned. That can leave one cell's modulus a fifth too high. The moduli are Voigt's averages, an upper bound. Neighbours are counted within 1.32 times the cation's usual distance to its three nearest anions, and their means are over the cations. The mean bond length averages each kind of bond's median. The formation energy is from the elements' crystals and molecules, with no correction. The electrons' responses are plain r²SCAN's. The spectrum is of independent electrons on a finer mesh, with the empty bands raised by HSE06's shift. Tauc's line is fitted where α is 30,000 to 100,000 per cm, and no gap is given where it ends well below the cells' lowest transitions. The index is at 633 nm, from ε∞ in a finite field, with that spectrum's dispersion.", "check_against_measurements": {"summary": "Against measurements on dense films and bulk glasses of oxides and oxynitrides, this method's mean error, and its root-mean-square error in a change, were: density 1% low and 5% (45 cases); Young's modulus 18% low and 21% (29 cases); index 1% high and 3% (34 cases); dielectric constant κ 3% low and 37% (76 cases); Tauc gap 13% low and 23% (31 cases, and 1 with no value). Over amorphous materials of all sorts, they were 1% high and 2% for 50 bond lengths, and 1% high and 13% for 53 coordination numbers. No formation energy or thermal conductivity was compared.", "properties": {"density": {"bar": "met", "least_change_taken_as_resolved": "12%"}, "Young's modulus": {"bar": "missed, with an error in a change of 21% (23% among films), against a bar of 11% and 64% for predicting no change", "least_change_taken_as_resolved": "26%"}, "refractive index": {"bar": "missed, with an error in a change of 4.1% among films, against a bar of 3.5% and 19% for predicting no change", "least_change_taken_as_resolved": "7%"}, "dielectric constant κ": {"bar": "missed, with an error in a change of 37% (45% among films), against a bar of 15% and 90% for predicting no change", "least_change_taken_as_resolved": "57%"}, "Tauc gap": {"bar": "missed, with an error in a change of 23%, against a bar of 9% and 39% for predicting no change", "least_change_taken_as_resolved": "26%"}, "mean bond length": {"bar": "missed, with an error in a change of 2.7% among films, against a bar of 2% and 22% for predicting no change", "least_change_taken_as_resolved": "4%"}, "mean coordination number": {"bar": "missed, with an error in a change of 13% (15% among films), against a bar of 10% and 69% for predicting no change", "least_change_taken_as_resolved": "17%"}}}, "atoms_in_the_cell": {"Al": 2, "O": 67, "Si": 30, "Ti": 2}, "density_g_per_cm3": 2.261, "youngs_modulus_gpa": 77.96, "mean_coordination": 4.029, "mean_bond_length_angstrom": 1.639, "formation_energy_ev_per_atom": -2.995, "static_dielectric_constant": 4.162, "refractive_index": 1.493, "tauc_gap_ev": 6.041, "bulk_modulus_gpa": 55.543, "shear_modulus_gpa": 30.788, "electronic_dielectric_constant": 2.202, "hse06_gap_between_levels_at_gamma_ev": 5.791, "failures": [], "structure_from_the_learned_potential": {"cubic_cell_side_angstrom": 11.475, "positions_angstrom": {"Al": [[11.094, 8.22, 1.923], [7.39, 7.838, 4.891]], "O": [[6.483, 4.837, 11.03], [1.095, 5.247, 2.832], [3.075, 0.374, 10.307], [8.62, 6.762, 0.124], [7.419, 0.224, 4.017], [0.728, 1.146, 11.281], [2.414, 4.503, 4.904], [6.391, 10.429, 1.936], [1.026, 8.108, 0.949], [2.58, 1.953, 5.423], [5.797, 3.957, 4.531], [10.411, 6.697, 2.58], [4.991, 9.433, 6.834], [10.975, 4.924, 7.738], [3.03, 1.321, 1.249], [3.618, 3.009, 3.13], [11.322, 8.623, 6.122], [4.939, 3.041, 0.786], [11.338, 9.004, 3.482], [2.801, 2.538, 8.07], [0.345, 5.779, 9.89], [7.48, 8.011, 2.098], [2.229, 7.497, 10.048], [11.279, 3.158, 9.776], [4.861, 8.342, 2.352], [4.815, 3.431, 9.626], [9.21, 7.731, 4.675], [5.356, 10.605, 10.578], [7.402, 8.972, 11.179], [6.002, 5.16, 6.921], [7.807, 1.075, 1.506], [7.407, 10.37, 6.392], [6.896, 9.601, 8.769], [1.06, 2.737, 3.388], [7.039, 7.797, 6.698], [0.323, 3.449, 0.847], [3.31, 6.525, 3.377], [9.762, 8.957, 1.064], [9.519, 10.252, 4.905], [3.579, 0.189, 6.994], [5.314, 5.704, 2.002], [4.836, 2.63, 6.581], [8.474, 2.586, 4.107], [1.414, 7.011, 7.675], [7.018, 2.336, 10.763], [3.376, 6.93, 0.751], [2.393, 9.204, 6.509], [3.108, 9.461, 11.451], [7.342, 3.004, 6.48], [2.517, 2.915, 10.641], [7.911, 11.437, 10.528], [3.467, 9.783, 8.858], [2.706, 5.033, 8.999], [9.278, 4.753, 9.76], [10.696, 5.675, 5.185], [6.629, 9.192, 4.208], [5.388, 1.222, 2.631], [6.466, 6.517, 4.381], [8.894, 0.937, 6.071], [7.207, 6.526, 8.896], [10.265, 3.817, 2.704], [7.499, 3.975, 2.107], [1.561, 7.006, 5.066], [9.637, 1.901, 11.384], [9.879, 3.372, 6.128], [8.556, 5.245, 3.885], [8.607, 5.695, 6.772]], "Si": [[10.469, 8.985, 4.789], [9.808, 6.297, 3.964], [6.53, 9.358, 7.244], [6.77, 0.4, 2.545], [8.253, 11.16, 5.281], [8.388, 8.24, 0.756], [3.454, 1.803, 6.783], [3.212, 3.515, 9.311], [2.43, 3.02, 4.227], [10.022, 4.93, 6.468], [2.359, 8.014, 0.1], [8.111, 1.325, 11.404], [1.689, 6.315, 9.126], [2.045, 5.843, 4.054], [5.793, 3.386, 10.939], [8.738, 3.776, 3.076], [0.367, 3.843, 2.416], [2.333, 1.426, 11.261], [1.341, 7.953, 6.359], [3.764, 10.394, 10.323], [5.937, 3.71, 6.114], [4.216, 6.879, 2.106], [7.173, 6.191, 7.345], [8.635, 2.463, 5.704], [4.258, 2.138, 1.936], [6.892, 10.194, 10.288], [6.292, 8.99, 2.65], [3.55, 10.054, 7.275], [10.828, 4.64, 9.326], [11.176, 2.405, 11.214]], "Ti": [[7.89, 5.708, 10.387], [6.429, 5.127, 3.276]]}}, "structure_relaxed_by_dft": {"cubic_cell_side_angstrom": 11.488, "positions_angstrom": {"Al": [[11.104, 8.225, 1.922], [7.394, 7.845, 4.894]], "O": [[6.484, 4.851, 11.036], [1.092, 5.268, 2.846], [3.086, 0.378, 10.348], [8.637, 6.767, 0.124], [7.432, 0.212, 4.015], [0.729, 1.16, 11.318], [2.417, 4.511, 4.916], [6.395, 10.438, 1.934], [1.021, 8.13, 0.944], [2.581, 1.961, 5.432], [5.822, 3.962, 4.53], [10.407, 6.704, 2.569], [5.001, 9.44, 6.857], [10.982, 4.915, 7.739], [3.033, 1.343, 1.268], [3.639, 3.026, 3.148], [11.337, 8.62, 6.13], [4.954, 3.046, 0.798], [11.347, 8.99, 3.486], [2.81, 2.533, 8.087], [0.342, 5.775, 9.895], [7.491, 8.021, 2.097], [2.224, 7.497, 10.063], [11.289, 3.154, 9.786], [4.872, 8.339, 2.342], [4.819, 3.421, 9.647], [9.214, 7.738, 4.678], [5.366, 10.612, 10.59], [7.415, 8.982, 11.191], [6.01, 5.17, 6.924], [7.81, 1.073, 1.506], [7.421, 10.365, 6.387], [6.92, 9.617, 8.776], [1.076, 2.751, 3.38], [7.047, 7.803, 6.701], [0.297, 3.476, 0.85], [3.326, 6.524, 3.387], [9.774, 8.969, 1.066], [9.535, 10.257, 4.91], [3.594, 0.19, 6.994], [5.321, 5.706, 1.988], [4.835, 2.645, 6.581], [8.457, 2.595, 4.102], [1.411, 7.011, 7.687], [7.027, 2.344, 10.78], [3.36, 6.928, 0.763], [2.402, 9.208, 6.531], [3.122, 9.458, 11.462], [7.348, 3.009, 6.49], [2.514, 2.924, 10.662], [7.916, 11.454, 10.541], [3.468, 9.811, 8.873], [2.712, 5.034, 9.012], [9.282, 4.755, 9.759], [10.71, 5.691, 5.181], [6.627, 9.194, 4.21], [5.394, 1.22, 2.64], [6.476, 6.523, 4.373], [8.896, 0.94, 6.067], [7.217, 6.536, 8.905], [10.284, 3.826, 2.743], [7.521, 3.996, 2.091], [1.575, 7.019, 5.079], [9.644, 1.909, 11.402], [9.882, 3.383, 6.107], [8.561, 5.254, 3.89], [8.618, 5.708, 6.767]], "Si": [[10.481, 8.985, 4.797], [9.814, 6.306, 3.961], [6.545, 9.364, 7.254], [6.775, 0.396, 2.548], [8.268, 11.166, 5.281], [8.4, 8.246, 0.755], [3.458, 1.807, 6.791], [3.216, 3.515, 9.328], [2.439, 3.028, 4.234], [10.034, 4.939, 6.462], [2.358, 8.019, 0.1], [8.118, 1.329, 11.419], [1.69, 6.314, 9.137], [2.054, 5.853, 4.067], [5.801, 3.393, 10.958], [8.748, 3.786, 3.077], [0.367, 3.86, 2.422], [2.337, 1.437, 11.292], [1.345, 7.958, 6.376], [3.772, 10.408, 10.343], [5.944, 3.718, 6.118], [4.22, 6.877, 2.108], [7.186, 6.201, 7.35], [8.635, 2.468, 5.7], [4.271, 2.15, 1.952], [6.905, 10.204, 10.299], [6.297, 8.997, 2.648], [3.559, 10.069, 7.289], [10.836, 4.636, 9.328], [11.183, 2.414, 11.233]], "Ti": [[7.899, 5.716, 10.394], [6.439, 5.132, 3.267]]}}, "run_times": ["melt and quench on the learned potential PET-MAD-S 1.6 (with VASP's single points, to correct its pressure), 5 runs (101 atoms): 4,836 to 6,852 s each on 4 vCPUs (AMD EPYC).", "r²SCAN+rVV10 relaxation in VASP, 6 runs (99 to 101 atoms): 394 to 4,076 s each on 16 vCPUs (AMD EPYC, Intel Xeon).", "r²SCAN response to a field in VASP, 4 runs (101 atoms): 1,915 to 2,128 s each on 16 vCPUs (AMD EPYC).", "r²SCAN+rVV10 force constants in VASP, 4 runs (101 atoms): 514 to 900 s each on 16 vCPUs (AMD EPYC).", "r²SCAN+rVV10 elastic constants in VASP, 5 runs (99 to 101 atoms): 1,132 to 1,832 s each on 16 vCPUs (AMD EPYC).", "HSE06 levels in VASP, 4 runs (101 atoms): 142 to 343 s each on 16 vCPUs (AMD EPYC).", "r²SCAN optical spectrum in VASP, 4 runs (101 atoms): 359 to 720 s each on 16 vCPUs (AMD EPYC, Intel Xeon).", "r²SCAN response to a field in VASP (again, by damped steps, as the Born charges had missed their sum rule), 2 runs (101 atoms): 1,869 to 2,246 s each on 16 vCPUs (AMD EPYC).", "r²SCAN+rVV10 elastic constants in VASP, with no result: 1,320 s on 16 vCPUs (AMD EPYC).", "melt and quench on the learned potential PET-MAD-S 1.6 (99 atoms): 7,884 s on 4 vCPUs (AMD EPYC)."]}